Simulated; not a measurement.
{"formula": "Rh2TaSi", "space_group": "Cmcm", "property": "plasma frequency and Fermi velocity", "method": {"name": "r²SCAN", "program": "The DFT code and BoltzTraP2 26.3.1", "known_error": "In our tests on 28 metals, its plasma frequencies missed the measured ones by 13% in the median and were mostly too high, most of all in the magnets Fe and FeSn, at 1.7 and 2.6 times the measured."}, "notes": ["BoltzTraP2 interpolated the bands from 795 irreducible k-points. The sums over the Fermi surface are at 300 K, without spin–orbit coupling. The plasma frequency is Drude's, unscreened. All electrons are taken to have one mean free path λ, which isn't calculated. Correlations that make electrons heavier are left out."], "structure": {"cell": {"a": 3.589, "b": 9.439, "c": 6.802}, "sites": [["Rh", "8f", 0, 0.1371, 0.047], ["Ta", "4c", 0, 0.4453, 0.25], ["Si", "4c", 0, 0.7283, 0.25]], "relaxed_in": "r²SCAN", "starting_structure": "a calculated one from the Alexandria database"}, "values": {"plasma_frequency_eV": 3.72, "rms_fermi_velocity_1e5_m_per_s": 4.68, "resistivity_times_mean_free_path_1e-16_ohm_m2": 18.3, "lowest_plasma_frequency_eV": 3.2, "highest_plasma_frequency_eV": 4.48, "resistivity_times_mean_free_path_along_best_axis_1e-16_ohm_m2": 14.7, "resistivity_times_mean_free_path_along_worst_axis_1e-16_ohm_m2": 22.7}, "ground_state": {"method": "r²SCAN", "program": "dft", "energy_above_hull_meV_per_atom": 44, "magnetic_order": "none"}, "notes_on_the_results": {"notes": ["The plasma frequency is 4.48 eV along a, 3.34 along c and 3.20 along b, with a root mean square of 3.72. On their own k-mesh, these sums have 0.35 states per eV and atom at the Fermi level.", "The resistivity times λ is 14.7 × 10⁻¹⁶ Ω m² along a, 19.1 along c and 22.7 along b, with a harmonic mean of 18.3."]}, "run_times": {"this_property": ["r²SCAN single point with band energies (8 atoms, 432 k-points, bands at 124 k-points): 24 s on 4 vCPUs (Intel Xeon).", "r²SCAN single point with band energies, 4 runs (8 atoms, 432 k-points): from 6 s (bands at 308 k-points) to 20 s (bands at 320 k-points) on 16 vCPUs, summing to 58 s.", "BoltzTraP2, band interpolation and Boltzmann transport, 3 runs (8 atoms, 4 bands): from 4 s (124 irreducible k-points) to 8 s (795 irreducible k-points) on 4 vCPUs (AMD EPYC), summing to 17 s.", "Together these used 18 vCPU-minutes."]}}